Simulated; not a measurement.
{"formula": "HfCoNiGa", "space_group": "F-43m", "property": "Bader charges", "method": {"name": "r²SCAN, with Bader's analysis of the density", "program": "our DFT code", "known_error": "In our tests on over 100 crystals, our DFT code's and VASP's mean charges of an element differed by 0.01 e in the median, and by about 0.3 e at most, in perchlorates, where our DFT code's match a calculation with all the electrons."}, "notes": ["A Bader charge is not an oxidation state: in a salt it's usually smaller, and in an alloy it also counts how the atoms share the space.", "Our own script averages the atoms' charges, and gives any maximum of the density on a bond between two like atoms of a non-metal or metalloid to those atoms.", "Electrons between the atoms, as in an electride, count as an atom's unless the density has a maximum there.", "The values leave out spin–orbit coupling.", "The remaining notes are on the crystal's structure and ground state.", "r²SCAN puts the magnetic metals Cr, Fe and Co too low in energy beside many of their compounds, so one that has been made can seem unstable, most of all where that element is among its competing phases.", "r²SCAN can give a metal moments that are too large, or that the real one lacks, and can choose the wrong order."], "structure": {"cell": {"a": 6.043}, "sites": [["Hf", "4a", 0, 0, 0], ["Co", "4c", 0.25, 0.25, 0.25], ["Ni", "4d", 0.75, 0.75, 0.75], ["Ga", "4b", 0.5, 0.5, 0.5]], "relaxed_in": "r²SCAN", "starting_structure": "a calculated one from the Open Quantum Materials Database"}, "values": {"mean_charges_e": {"Hf": 1.5, "Co": -0.59, "Ni": -0.79, "Ga": -0.11}, "mean_basin_volumes_Å3": {"Hf": 12.8, "Co": 13.9, "Ni": 14.3, "Ga": 14.2}}, "ground_state": {"method": "r²SCAN", "program": "our DFT code", "energy_above_hull_meV_per_atom": 23, "magnetic_order": "ferromagnetic"}, "run_times": {"this_property": ["Our DFT code, r²SCAN single point with Bader charges (4 atoms, 16×16×16 k-mesh, spin-polarised): 1.7 min on 4 vCPUs (AMD EPYC)."]}}